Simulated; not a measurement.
{"formula": "Ta3P", "space_group": "P4_2/n", "property": "surface energy and work function", "of": {"face": "(0 0 1)", "termination": "half a plane of TaP, with 2 Ta at 1.25 Å beneath it as cut"}, "method": {"name": "r²SCAN on a slab", "program": "dft", "known_error": "In our r²SCAN tests, work functions were 0.2 eV too low on average and up to 0.7 (37 faces of 16 crystals), and five elements' mean surface energies within 21% of measurement; compounds' are untested."}, "notes": ["The surface stress is rough: in our test on one face of a metal, it went from 0.8 to 1.9 N/m with the mesh and the thickness.", "The cut leaves half of one plane on each side, and a face that ends in a whole plane can have very different values.", "The cut breaks 38.7 Ta–Ta (2.85 to 3.41 Å) and 15.5 Ta–P (2.56 to 2.60 Å) bonds per nm², for the two new faces together.", "The slab is bare and stoichiometric. A learned potential (PET-OMat) chose its cut and starting positions, from which r²SCAN relaxed it. A reconstruction may have been missed, and no other thickness was tried.", "The values leave out spin–orbit coupling."], "structure": {"origin_choice": 2, "cell": {"a": 10.165, "c": 5.027}, "sites": [["Ta", "8g", 0.0442, 0.5536, 0.2459], ["Ta", "8g", 0.1045, 0.2452, 0.0063], ["Ta", "8g", 0.1552, 0.6596, 0.7405], ["P", "8g", 0.0425, 0.2397, 0.5083]], "relaxed_in": "r²SCAN", "starting_structure": "a measured one from the Crystallography Open Database", "slab": {"atoms": 96, "thickness_A": 15.1, "surface_cell": {"a": 10.17, "b": 10.17, "gamma": 90.0}}}, "values": {"surface_energy_J_per_m2": 2.67, "work_function_eV": 4.29, "tensile_surface_stress_averaged_over_directions_N_per_m": 3.8, "outer_atoms_move_out_from_slab_middle_A": {"P": 0.0, "Ta": -0.29}}, "ground_state": {"method": "r²SCAN", "program": "dft", "energy_above_hull_meV_per_atom": 0, "magnetic_order": "none"}, "notes_on_the_results": {"notes": ["Another cut of this face gives 2.69 J/m², as the mean of its two sides."]}, "run_times": {"this_property": ["The learned potential PET-OMat, first guess at the structure, which DFT may not use (32 atoms): 12 s on 4 vCPUs (AMD EPYC).", "The learned potential PET-OMat, screening and relaxations of candidate slabs, 4 runs: from 32 s (at most 112 atoms, 1 face) to 1.7 min (at most 181 atoms, 4 faces) on 16 vCPUs (Intel Xeon), summing to 4.5 min.", "r²SCAN relaxation in a fixed cell, 4 runs (cell with vacuum): from 1.9 min (64 atoms, 24 k-points, 8 steps) to 4.7 min (96 atoms, 16 k-points, 8 steps) on 16 vCPUs (AMD EPYC), summing to 12 min.", "r²SCAN single point, 7 runs: from 42 s (32 atoms, 468 k-points) to 3.1 min (96 atoms, 36 k-points, cell with vacuum) on 16 vCPUs (AMD EPYC), summing to 12 min.", "Together these used 7.7 vCPU-hours.", "These runs were for 4 cuts of its faces together."]}}